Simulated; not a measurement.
{"formula": "La8Cu3O16", "space_group": "P-1", "property": "electric field gradients and quadrupole couplings", "method": {"name": "r²SCAN", "program": "dft", "known_error": "In our tests on 74 crystals, none a known magnet or with a U, 83 quadrupole couplings lay typically 10% from the measured ones, but small ones can be far off, and in four salts with nearly degenerate d orbitals Fe's Mössbauer splittings were mostly 1.6 to 3 times too large."}, "notes": ["The gradients are for atoms at rest. Vzz is the tensor's principal value of largest size. A coupling is the size of eQVzz/h, for the isotope's tabulated quadrupole moment Q (Stone, IAEA, INDC(NDS)-0833, 2021). A site's number counts its element's sites in the structure's order.", "The gradients are those of the magnetic state, whose order, uneven filling of the orbitals or slight distortion can give a site a gradient or an asymmetry that the structure's symmetry forbids. Where it makes a site's atoms differ, the largest is given. An NQR line leaves out the hyperfine field of that order, which would split it.", "The remaining notes are on the crystal's structure and ground state.", "r²SCAN can choose the wrong magnetic order, or give one to a crystal that really has none."], "caution": "The crystal's structure or ground state is in some doubt; see the notes after the results.", "values": {"sites": {"La1": {"Vzz_1e21_V_per_m2": -17.4, "asymmetry": 0.12, "isotope": "139La", "quadrupole_coupling_size_MHz": 86.7, "highest_NQR_line_MHz": 18.6}, "La2": {"Vzz_1e21_V_per_m2": -17.3, "asymmetry": 0.11, "isotope": "139La", "quadrupole_coupling_size_MHz": 86.1, "highest_NQR_line_MHz": 18.4}, "La3": {"Vzz_1e21_V_per_m2": -17.6, "asymmetry": 0.1, "isotope": "139La", "quadrupole_coupling_size_MHz": 87.5, "highest_NQR_line_MHz": 18.7}, "La4": {"Vzz_1e21_V_per_m2": -18.0, "asymmetry": 0.11, "isotope": "139La", "quadrupole_coupling_size_MHz": 89.7, "highest_NQR_line_MHz": 19.2}, "La5": {"Vzz_1e21_V_per_m2": -15.5, "asymmetry": 0.15, "isotope": "139La", "quadrupole_coupling_size_MHz": 77.4, "highest_NQR_line_MHz": 16.6}, "La6": {"Vzz_1e21_V_per_m2": -18.2, "asymmetry": 0.15, "isotope": "139La", "quadrupole_coupling_size_MHz": 90.5, "highest_NQR_line_MHz": 19.4}, "La7": {"Vzz_1e21_V_per_m2": -15.5, "asymmetry": 0.09, "isotope": "139La", "quadrupole_coupling_size_MHz": 77.2, "highest_NQR_line_MHz": 16.5}, "La8": {"Vzz_1e21_V_per_m2": -17.4, "asymmetry": 0.09, "isotope": "139La", "quadrupole_coupling_size_MHz": 86.7, "highest_NQR_line_MHz": 18.6}, "Cu1": {"Vzz_1e21_V_per_m2": -14.9, "asymmetry": 0.34, "Vzz_axis": "at 90° to its shortest bond (to O)", "isotope": "63Cu", "quadrupole_coupling_size_MHz": 79.0, "highest_NQR_line_MHz": 40.2}, "Cu2": {"Vzz_1e21_V_per_m2": -15.2, "asymmetry": 0.15, "Vzz_axis": "at 90° to its shortest bond (to O)", "isotope": "63Cu", "quadrupole_coupling_size_MHz": 80.7, "highest_NQR_line_MHz": 40.5}, "Cu3": {"Vzz_1e21_V_per_m2": -14.5, "asymmetry": 0.08, "Vzz_axis": "at 90° to its shortest bond (to O)", "isotope": "63Cu", "quadrupole_coupling_size_MHz": 77.1, "highest_NQR_line_MHz": 38.6}, "Cu4": {"Vzz_1e21_V_per_m2": -9.93, "asymmetry": 0.45, "Vzz_axis": "at 90° to its shortest bond (to O)", "isotope": "63Cu", "quadrupole_coupling_size_MHz": 52.8, "highest_NQR_line_MHz": 27.3}, "O1": {"Vzz_1e21_V_per_m2": 9.47, "asymmetry": 0.29, "isotope": "17O", "quadrupole_coupling_size_MHz": 5.86, "highest_NQR_line_MHz": 1.73}, "O2": {"Vzz_1e21_V_per_m2": 12.4, "asymmetry": 0.28, "isotope": "17O", "quadrupole_coupling_size_MHz": 7.67, "highest_NQR_line_MHz": 2.27}, "O3": {"Vzz_1e21_V_per_m2": -1.32, "asymmetry": 0.38, "isotope": "17O", "quadrupole_coupling_size_MHz": 0.818, "highest_NQR_line_MHz": 0.239}, "O4": {"Vzz_1e21_V_per_m2": -3.14, "asymmetry": 0.02, "isotope": "17O", "quadrupole_coupling_size_MHz": 1.95, "highest_NQR_line_MHz": 0.584}, "O5": {"Vzz_1e21_V_per_m2": -2.05, "asymmetry": 0.26, "isotope": "17O", "quadrupole_coupling_size_MHz": 1.27, "highest_NQR_line_MHz": 0.376}, "O6": {"Vzz_1e21_V_per_m2": -1.99, "asymmetry": 0.1, "isotope": "17O", "quadrupole_coupling_size_MHz": 1.23, "highest_NQR_line_MHz": 0.369}, "O7": {"Vzz_1e21_V_per_m2": 9.58, "asymmetry": 0.3, "isotope": "17O", "quadrupole_coupling_size_MHz": 5.93, "highest_NQR_line_MHz": 1.75}, "O8": {"Vzz_1e21_V_per_m2": 12.3, "asymmetry": 0.23, "isotope": "17O", "quadrupole_coupling_size_MHz": 7.64, "highest_NQR_line_MHz": 2.27}, "O9": {"Vzz_1e21_V_per_m2": 12.3, "asymmetry": 0.22, "isotope": "17O", "quadrupole_coupling_size_MHz": 7.59, "highest_NQR_line_MHz": 2.25}, "O10": {"Vzz_1e21_V_per_m2": 9.02, "asymmetry": 0.33, "isotope": "17O", "quadrupole_coupling_size_MHz": 5.58, "highest_NQR_line_MHz": 1.64}, "O11": {"Vzz_1e21_V_per_m2": -3.2, "asymmetry": 0.05, "isotope": "17O", "quadrupole_coupling_size_MHz": 1.98, "highest_NQR_line_MHz": 0.595}, "O12": {"Vzz_1e21_V_per_m2": -1.93, "asymmetry": 0.28, "isotope": "17O", "quadrupole_coupling_size_MHz": 1.2, "highest_NQR_line_MHz": 0.353}, "O13": {"Vzz_1e21_V_per_m2": -0.84, "asymmetry": 0.66, "isotope": "17O", "quadrupole_coupling_size_MHz": 0.52, "highest_NQR_line_MHz": 0.146}, "O14": {"Vzz_1e21_V_per_m2": -0.75, "asymmetry": 0.54, "isotope": "17O", "quadrupole_coupling_size_MHz": 0.465, "highest_NQR_line_MHz": 0.133}, "O15": {"Vzz_1e21_V_per_m2": 7.27, "asymmetry": 0.25, "isotope": "17O", "quadrupole_coupling_size_MHz": 4.5, "highest_NQR_line_MHz": 1.33}, "O16": {"Vzz_1e21_V_per_m2": 11.7, "asymmetry": 0.28, "isotope": "17O", "quadrupole_coupling_size_MHz": 7.26, "highest_NQR_line_MHz": 2.15}}}, "structure": {"cell": {"a": 7.49, "b": 8.852, "c": 11.578, "alpha": 93.1, "beta": 99.09, "gamma": 102.33}, "sites": [["La", "2i", 0.1697, 0.2055, 0.5161], ["La", "2i", 0.1734, 0.4477, 0.2768], ["La", "2i", 0.1883, 0.7051, 0.0169], ["La", "2i", 0.1959, 0.9517, 0.7795], ["La", "2i", 0.3098, 0.7969, 0.4821], ["La", "2i", 0.3132, 0.5472, 0.7248], ["La", "2i", 0.3248, 0.2984, 0.9825], ["La", "2i", 0.3277, 0.0496, 0.2255], ["Cu", "1a", 0, 0, 0], ["Cu", "1h", 0.5, 0.5, 0.5], ["Cu", "2i", 0.0001, 0.2496, 0.7508], ["Cu", "2i", 0.4993, 0.7484, 0.2502], ["O", "2i", 0.0002, 0.3725, 0.6303], ["O", "2i", 0.0018, 0.8802, 0.1273], ["O", "2i", 0.0801, 0.2342, 0.1314], ["O", "2i", 0.0883, 0.7364, 0.6373], ["O", "2i", 0.104, 0.9715, 0.3954], ["O", "2i", 0.1071, 0.475, 0.8909], ["O", "2i", 0.2414, 0.0048, 0.0026], ["O", "2i", 0.2439, 0.7429, 0.2466], ["O", "2i", 0.2449, 0.2451, 0.7465], ["O", "2i", 0.2603, 0.5025, 0.5012], ["O", "2i", 0.4003, 0.7712, 0.857], ["O", "2i", 0.3976, 0.2769, 0.3546], ["O", "2i", 0.4213, 0.0177, 0.6228], ["O", "2i", 0.4216, 0.5224, 0.1191], ["O", "2i", 0.4978, 0.8658, 0.125], ["O", "2i", 0.4968, 0.3671, 0.6181]], "relaxed_in": "r²SCAN", "starting_structure": "a calculated one from the Materials Project"}, "ground_state": {"method": "r²SCAN", "program": "dft", "energy_above_hull_meV_per_atom": 45, "magnetic_order": "antiferromagnetic"}, "notes_on_the_results": {"notes": ["By Löwdin's projections, Cu1's d orbitals hold 9.18 electrons, and dxy + dx²−y² − (dxz + dyz)/2 − dz² is −0.64, with z along the axis of Vzz; Cu2's d orbitals hold 9.19 electrons, and dxy + dx²−y² − (dxz + dyz)/2 − dz² is −0.66, with z along the axis of Vzz; Cu3's d orbitals hold 9.23 electrons, and dxy + dx²−y² − (dxz + dyz)/2 − dz² is −0.61, with z along the axis of Vzz. These counts move charge from anions to cations, so they compare only between sites with like neighbours, and to about 0.03 electron. A positive imbalance makes Vzz more positive, but uneven p orbitals, which aren't counted, often outweigh it.", "The remaining notes are on the crystal's structure and ground state.", "Without a U, the gap in r²SCAN of a compound with moments on an open d shell can be several times too narrow."]}, "run_times": {"this_property": ["r²SCAN single point with electric field gradients (108 atoms, 72 k-points, spin-polarised): 10 min on 32 vCPUs (AMD EPYC).", "r²SCAN single point (108 atoms, 72 k-points, spin-polarised): 20 min on 32 vCPUs (Intel Xeon).", "Together these used 16 vCPU-hours."]}}